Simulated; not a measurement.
{"formula": "WPt6Cu5", "space_group": "Cmmm", "property": "pair of antisites", "of": {"defect": "Cu and W on each other's sites", "charge": 0}, "method": {"name": "r²SCAN supercell, relaxed in a fixed cell", "program": "dft", "known_error": "It wasn't checked against measurement; in our tests larger cells changed it by up to 0.52 eV, and may change it by more where the two atoms aren't neighbours or leave their sites."}, "notes": ["Two nearby atoms of unlike elements, from among Cu, Pt and W, were exchanged in a supercell of 72 atoms that repeats every 11.0 Å, and all atoms were relaxed in the fixed cell.", "An element's sites are numbered in the order in which the structure lists them.", "The values leave out spin–orbit coupling."], "values": {"energy_to_exchange_two_nearby_atoms_eV": -0.07}, "structure": {"cell": {"a": 3.91, "b": 11.73, "c": 7.23}, "sites": [["W", "2a", 0, 0, 0], ["Pt", "4l", 0, 0.5, 0.2454], ["Pt", "8n", 0, 0.1665, 0.2504], ["Cu", "2d", 0, 0, 0.5], ["Cu", "4i", 0, 0.3327, 0], ["Cu", "4j", 0, 0.3353, 0.5]], "relaxed_in": "r²SCAN", "starting_structure": "a calculated one from the Alexandria database"}, "ground_state": {"method": "r²SCAN", "program": "dft", "energy_above_hull_meV_per_atom": 10, "magnetic_order": "none"}, "notes_on_the_results": {"notes": ["The cheapest pair is Cu2–W (2.77 Å), whose exchange takes −0.07 eV. Since that is below zero, the crystal is lower with some atoms exchanged than in this order.", "The mean distance to the atoms that were nearest to each site goes from 2.69 to 2.71 Å with W on Cu2's site (1 W, 3 Cu and 8 Pt, which end at 2.66 to 2.82 Å) and from 2.69 to 2.69 Å with Cu on W's site (8 Pt, 1 W and 3 Cu, which end at 2.64 to 2.79 Å).", "A learned potential (PET-OMat) gave DFT its first guesses, and found no other low minimum by pushing the atoms around this pair, leaving aside any in which it goes back. Also relaxed: Cu2–Pt1 (2.65 Å), 0.27 eV higher; Cu3–W (4.54 Å), 0.31 eV higher; Cu2–Pt2 (2.66 Å), 0.37 eV higher; Cu1–W (3.62 Å), 0.48 eV higher; Cu3–Pt2 (2.68 Å), 0.79 eV higher; Cu3–Pt1 (2.67 Å), 0.80 eV higher; Cu3–Pt2 (2.66 Å), 0.81 eV higher; Cu1–Pt1 (2.69 Å), 0.97 eV higher; Cu1–Pt2 (2.66 Å), 1.00 eV higher. That comparison is only on the relaxation's coarser k-points. Further pairs were relaxed only with that potential, which puts Pt2–W (2.66 Å) and Pt1–W (2.64 Å) higher, though it can misrank them."]}, "run_times": {"this_property": ["The learned potential PET-OMat, relaxations of a supercell with an antisite pair (72 atoms, 12 defect positions): 34 s on 16 vCPUs (AMD EPYC).", "r²SCAN relaxation in a fixed cell, 11 runs (72 atoms, 16 k-points): from 62 s (5 steps) to 3.8 min (4 steps) on 16 vCPUs, summing to 21 min.", "r²SCAN single point, 22 runs: from 31 s (12 atoms, 864 k-points) to 8.5 min (72 atoms, 16 k-points, spin-polarised) on 16 vCPUs, summing to 63 min.", "r²SCAN single point (12 atoms, 96 k-points): 12 s on 4 vCPUs (Intel Xeon).", "Together these used 23 vCPU-hours.", "Its runs, timed or not, include those on the perfect crystal."]}}